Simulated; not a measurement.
{"formula": "BaAg2S2", "space_group": "P-3m1", "property": "core-level binding energy in X-ray photoemission", "of": {"line": "Ag 3d5/2"}, "method": {"name": "HSE06 without the valence electrons' spin–orbit coupling, with a core electron taken out of one atom in a supercell of 45 atoms, and the valence electrons relaxed (ΔSCF)", "program": "dft", "known_error": "In our tests without moments, this calculation in HSE06 put 15 measured lines of elements past Ti too low by 0.4 to 2.8 eV, so only differences between one element's crystals should be set against measurements."}, "notes": ["The hole leaves the supercell charged. The DFT code adds 0.31 eV for its periodic images, with the electrons' permittivity of 6.3 to 6.5 that it gives in r²SCAN.", "Counted from the valence band's top, an energy tells as much of that top as of the atom's charge, and a spectrum that is counted from the Fermi level would lie higher.", "The energies are the calculation's own, with no measured line to set their scale. In the supercell, the DFT code's search for a lower state of the electrons was off. Satellites, vibrations and surfaces are left out.", "The remaining notes are on the crystal's structure and ground state.", "A real form can lie above another if it is made at high pressure or temperature. DFT can also misrank two forms, as r²SCAN puts rutile above anatase, and hcp Co above bcc.", "r²SCAN puts Cu's and Ag's filled d levels too high, so such a compound's gap is typically 0.6 to 1.1 eV too narrow, and can close."], "caution": "The crystal's structure or ground state is in some doubt; see the notes after the results.", "structure": {"cell": {"a": 4.385, "c": 7.241}, "sites": [["Ag", "2d", "1/3", "2/3", 0.3764], ["Ba", "1a", 0, 0, 0], ["S", "2d", "1/3", "2/3", 0.7441]], "relaxed_in": "r²SCAN", "starting_structure": "a measured one from the Crystallography Open Database"}, "values": {"binding_energy_from_the_valence_band_top_eV": 365.15, "counted_from": "the valence band's top"}, "ground_state": {"method": "r²SCAN", "program": "dft", "energy_above_hull_meV_per_atom": 26, "magnetic_order": "none"}, "notes_on_the_results": {"notes": ["The same calculation in plain r²SCAN gives 367.80 eV. Part of that difference is the core's own, and alike in all of the element's crystals.", "The remaining notes are on the crystal's structure and ground state.", "The crystal lies 26 meV per atom above another structure of this formula, one from our own calculations in space group R-3."]}, "run_times": {"this_property": ["HSE06 single point (5 atoms, 81 k-points): 8 s on 16 vCPUs (AMD EPYC).", "r²SCAN DFPT permittivity and Born charges with their ground state (5 atoms, 196 k-points, 196-point k-mesh for the density and further k-points of its own for the field's response): 28 s on 4 vCPUs (Intel Xeon).", "pydefect, image-charge correction: 2 s on 4 vCPUs (AMD EPYC).", "HSE06 ΔSCF core-level binding energy from a ground state and a spin-polarised core-hole run (45 atoms, 9 k-points): 10 min on 32 vCPUs (AMD EPYC).", "r²SCAN single point (5 atoms, 81 k-points): 3 s on 4 vCPUs (Intel Xeon).", "r²SCAN ΔSCF core-level binding energy from a ground state and a spin-polarised core-hole run (45 atoms, 9 k-points): 49 s on 16 vCPUs (AMD EPYC).", "Together these used 5.7 vCPU-hours."]}}